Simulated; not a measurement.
{"subject": "A step of wet etching: the Si–Si bond of SiH₂F–SiH₃, attacked in water by peracetic acid with HF, as an oxidant, with 3 further water molecules", "context": "The cluster is a free molecule that stands for one site of silicon, with no lattice to hold it. The etchant is met in mixtures of HF, H₂O₂ and acetic acid. Clusters and etchants are crossed systematically, so this needn't be a workable etch, and one step's rate isn't a film's etch rate.", "cluster_smiles": "F[SiH2:1][SiH3:2]", "etchant_smiles": "[OH:3][O:4]C(C)=O.F", "numbered_atoms": "1 is the centre, 2 leaves it, and 3 or an atom like it attacks, and parts from 4. Protons on N, O, S and halogens are free to move, so the names are of the starting forms.", "total_charge": 0, "method": {"search": "A learned potential (OrbMol-v2), with a correction for the solvent that we fitted to DFT, searched at random for the complexes, intermediates and saddles, with protons passing directly or by way of the other molecules. It kept only paths on which the named etchant breaks the named bond, though a water may bind the centre too, and which leave the cluster's other bonds whole. So an attack by another of the molecules, on another bond or on a capping group may be faster. Most of that search ran on a quicker network that we taught to copy the potential, which then refined the lowest. All structures are closed shells, so no path by way of radicals, or of the solid's own electrons and holes, was searched.", "structures_and_vibrations": "B3LYP-D4 in PySCF, in a C-PCM continuum of water with SMD's radii (but at least 2 Å for metals), then converged the lowest candidates, followed each saddle downhill to both its ends by relaxations in short steps, and gave the vibrations, by differences of its forces. Its basis is def2-SVP on H to F, and def2-TZVP on heavier atoms without the main groups' f functions, with diffuse functions on N, chalcogens and halogens. Every structure, vibration and energy here is from DFT or beyond. ", "energies": "Final energies are single points by PySCF, in the def2-TZVPD basis with density fitting, in SMD's continuum of water at 25 °C, with SMD18's radii for Br and I and at least 2 Å for each metal. Elements past Kr have def2's scalar-relativistic core potentials, and there is no other relativity, no spin–orbit coupling and no counterpoise correction. The second continuum is C-PCM, with 1.2 times the van der Waals radii (1.32 Å for H, and at least 2.4 Å for metals) and no surface tensions. The values in a vacuum are on the same structures. There most ions with two or more negative charges don't bind their last electrons, which only the basis holds in. CCSD(T) is a composite estimate of its basis limit in a vacuum, with ωB97M-V's solvation energy added: Hartree–Fock in quadruple zeta, MP2's correlation extrapolated from triple and quadruple zeta (both by PySCF), and Psi4's DLPNO-CCSD(T) less its local MP2 in triple zeta, with its normal cut-offs, but for a tight one on pairs and looser ones on triples. The bases are jun-cc-pV(n+d)Z for H, B to F and Al to Cl, cc-pwCVnZ for the d block, and aug-cc-pwCVnZ less its highest diffuse shell for the heavier p block, with core potentials from Cu on. The d block's outer cores and the heavier p block's d shells are correlated, and other cores are frozen. On 14 small reactions of ours, the local approximation was 0.014 eV (0.6% of their mean size) from canonical CCSD(T) on average, and at most 0.04 eV (3%), and bound every complex a little too weakly.", "charges_and_bond_orders": "Charges, Wiberg's bond orders (both in intrinsic atomic orbitals) and frontier levels are ωB97M-V's in SMD. Atoms are numbered by their lines in that point's own structure, and angles are in degrees.", "free_energies": "A free energy adds to each method's energy the zero-point and thermal terms of a rigid rotor and harmonic oscillator, with Grimme's free-rotor entropy for soft modes, at 1 mol/L. Each state is the lowest arrangement that was found for it, with no symmetry number or entropy of conformers, so values are for one bond. Changes of conformer and of hydrogen bonds, the moves of protons away from an intermediate's centre or within the reactants' and products' complexes, and a metal's uptake of water are all taken to be fast.", "barriers_and_rates": "The barrier is the largest rise in free energy along the path, from the separate reactants, their complex, or any intermediate that is reached before that rise's top. B3LYP-D4, with estimated thermal terms, judges which minima off the path are so reached. But where such a minimum seemed deep enough to raise the barrier, and its way in lay within about 30 kJ/mol of that top, ωB97M-V at 25 °C settles it for all methods. Every method's barrier is along the path that is lowest by ωB97M-V, which needn't be its own lowest. Rates are Eyring's, with no tunnelling or recrossing. The continuum is that of pure water at 25 °C at every temperature, which is a rough stand-in for a hot or concentrated bath, and its own entropy is counted in the energy. Bringing molecules together costs a gas's entropy here, so a barrier from the separate reactants probably grows too fast with temperature, by roughly 15 kJ/mol in 100 K, and these rates give no reliable activation energy."}, "known_errors": "These calculations missed their check against measurements, in every method. On 31 measured rates of molecules in water, ωB97M-V's barriers are 13 kJ/mol (17%) off on average, which is over a hundredfold in rate. It orders 49 of 53 clearly different pairs of molecules' rates rightly, but its differences are about as far off as the measured ones are large. Against 19 etch rates of Si, Ge and their compounds, each taken as one site's barrier, it's 27 kJ/mol (30%) off, and orders only 16 of 21 clear pairs rightly, so it doesn't predict selectivities. Its 22 activation energies are 30 kJ/mol (51%) too low on average. No molecule tested an oxidation, fluoride's attack on Si, or any bond of Si or Ge but Si–O, and nothing tested HfO₂, ZrO₂, a low-k film or any III–V compound but AlN. For Si–Si and Si–H bonds, ωB97M-V's barriers are 4 kJ/mol (5%) off on average against five etch rates of silicon, in baths with no oxidant. In our oxidations by peroxides, ωB97M-V is on average 14 kJ/mol (about 12% of the barrier) above CCSD(T) at 100 highest saddles whose O–O is over 1.7 Å, by up to 49, but on average level with it at 292 shorter ones. So a barrier with a long O–O is probably too high, and its choice between two mechanisms with unlike O–O lengths is unreliable. The products' complex is the lowest oxidised form that was found, which may lie further steps beyond the last saddle. In our own tests, three new searches in place of the one, with an earlier and less thorough way of following them up, moved 102 barriers by 4 kJ/mol (6%) on average, 13 of them by over 10, and by at most 26. Converging and vibrating the structures again in a triple-zeta basis on every atom moved 21 smaller cases' barriers by 1.2 kJ/mol (1.4%) on average, and by at most 4. The forces leave out the grid's response. Adding it, on a finer grid, moved 34 structures' free energies by 0.3 kJ/mol on average (0.4% of a typical barrier), and by at most 3.", "separate_reactants": {"about": "The zero of every level is the cluster alone at 1 mol/L, and the etchant together with its waters at 1 mol/L, each in the continuum. That leaves out the coming together of C₂H₄O₃ and HF from a dilute bath, whose free energy is +7 kJ/mol by ωB97M-V at 1 mol/L, from three waters round each.", "cluster": {"centre": "Si2", "centre's_charge": 0.93, "centre's_neighbours": [{"atoms": "Si2–Si3", "group": "SiH₃, which leaves", "length_ang": 2.348, "bond_order": 0.98, "charge": 0.37}, {"atoms": "Si2–F1", "group": "F", "length_ang": 1.64, "bond_order": 0.6, "charge": -0.6, "hydrogen_bonds_accepted": 0, "angle_from_the_leaving_atom": 109}, {"atoms": "Si2–H4", "group": "H", "length_ang": 1.483, "bond_order": 0.92, "charge": -0.16, "angle_from_the_leaving_atom": 113}, {"atoms": "Si2–H5", "group": "H", "length_ang": 1.483, "bond_order": 0.92, "charge": -0.16, "angle_from_the_leaving_atom": 113}], "highest_filled_eV": -10.294, "lowest_empty_eV": 0.876}, "etchant_with_its_waters": {"molecules": "C₂H₄O₃ + HF + 3 H₂O", "highest_filled_eV": -11.069}}, "mechanism": "oxidation in several steps", "lowest_path_found": [{"point": "the reactants' complex", "molecules": "C₂H₄O₃ + Si₂H₅F + HF + 3 H₂O", "free_energy_at_25_C_kJ_per_mol": {"ωB97M-V": 18.2, "PBE0-D3(BJ)": 18.6, "r²SCAN-D4": 17.0, "LC-ωPBE-D3(BJ)": 16.4, "ωB97M-V in C-PCM": 24.7}, "energy_without_thermal_terms_by_ωB97M-V_kJ_per_mol": -28.5, "centre": "Si2", "centre's_charge": 0.91, "centre's_neighbours": [{"atoms": "Si2–Si3", "group": "SiH₃, which leaves", "length_ang": 2.349, "bond_order": 0.98, "charge": 0.36}, {"atoms": "Si2–F1", "group": "F", "length_ang": 1.654, "bond_order": 0.57, "charge": -0.61, "hydrogen_bonds_accepted": 0, "angle_from_the_leaving_atom": 106}, {"atoms": "Si2–H13", "group": "H", "length_ang": 1.479, "bond_order": 0.93, "charge": -0.15, "angle_from_the_leaving_atom": 115}, {"atoms": "Si2–H14", "group": "H", "length_ang": 1.476, "bond_order": 0.92, "charge": -0.17, "angle_from_the_leaving_atom": 115}], "imaginary_modes_counted_as_real_per_cm": ["13i"]}, {"point": "saddle 1", "what": "Between the two ends of its descents, Si2–O4 forms and H25 moves from O4 to O11.", "unstable_mode_per_cm": "442i", "that_mode_mostly_changes": ["O4–H25", "O11–H25"], "free_energy_at_25_C_kJ_per_mol": {"ωB97M-V": 30.3, "PBE0-D3(BJ)": 26.4, "r²SCAN-D4": 22.2, "LC-ωPBE-D3(BJ)": 27.1, "ωB97M-V in C-PCM": 40.5}, "energy_without_thermal_terms_by_ωB97M-V_kJ_per_mol": -14.3, "note": "By ωB97M-V, with the thermal terms, it lies under a neighbouring minimum, and so is no barrier from that side.", "centre": "Si2", "centre's_charge": 0.9, "centre's_neighbours": [{"atoms": "Si2–Si3", "group": "SiH₃, which leaves", "length_ang": 2.358, "bond_order": 0.95, "charge": 0.33}, {"atoms": "Si2–F1", "group": "F", "length_ang": 1.701, "bond_order": 0.49, "charge": -0.66, "hydrogen_bonds_accepted": 0, "angle_from_the_leaving_atom": 98}, {"atoms": "Si2–O4", "group": "O(O)", "length_ang": 2.143, "bond_order": 0.27, "charge": -0.44, "hydrogen_bonds_accepted": 1, "angle_from_the_leaving_atom": 81}, {"atoms": "Si2–H13", "group": "H", "length_ang": 1.48, "bond_order": 0.91, "charge": -0.18, "angle_from_the_leaving_atom": 120}, {"atoms": "Si2–H14", "group": "H", "length_ang": 1.479, "bond_order": 0.91, "charge": -0.18, "angle_from_the_leaving_atom": 119}], "other_changing_bonds": [{"atoms": "O4–H25", "length_ang": 1.241, "bond_order": 0.39}, {"atoms": "O11–H25", "length_ang": 1.179, "bond_order": 0.45}]}, {"point": "intermediate 1", "what": "an adduct", "molecules": "Si₂C₂H₈O₃F⁻ + HF + H₃O⁺ + 2 H₂O", "free_energy_at_25_C_kJ_per_mol": {"ωB97M-V": 37.6, "PBE0-D3(BJ)": 33.6, "r²SCAN-D4": 28.9, "LC-ωPBE-D3(BJ)": 35.4, "ωB97M-V in C-PCM": 52.2}, "energy_without_thermal_terms_by_ωB97M-V_kJ_per_mol": -16.3, "centre": "Si2", "centre's_charge": 0.92, "centre's_neighbours": [{"atoms": "Si2–Si3", "group": "SiH₃, which leaves", "length_ang": 2.366, "bond_order": 0.93, "charge": 0.32}, {"atoms": "Si2–F1", "group": "F", "length_ang": 1.731, "bond_order": 0.45, "charge": -0.67, "hydrogen_bonds_accepted": 0, "angle_from_the_leaving_atom": 94}, {"atoms": "Si2–O4", "group": "O(O)", "length_ang": 1.971, "bond_order": 0.36, "charge": -0.49, "hydrogen_bonds_accepted": 1, "angle_from_the_leaving_atom": 82}, {"atoms": "Si2–H13", "group": "H", "length_ang": 1.485, "bond_order": 0.9, "charge": -0.19, "angle_from_the_leaving_atom": 121}, {"atoms": "Si2–H14", "group": "H", "length_ang": 1.484, "bond_order": 0.9, "charge": -0.19, "angle_from_the_leaving_atom": 121}]}, {"point": "saddle 2", "what": "Between the two ends of its descents, Si3–O4 forms, Si2–Si3 breaks, O4–O5 breaks, H22 moves from F9 to O10, H24 moves from O10 to O8 and H26 moves from O11 to F9.", "unstable_mode_per_cm": "486i", "that_mode_mostly_changes": ["O4–O5", "Si3–O4"], "free_energy_at_25_C_kJ_per_mol": {"ωB97M-V": 78.8, "PBE0-D3(BJ)": 62.7, "r²SCAN-D4": 32.4, "LC-ωPBE-D3(BJ)": 93.1, "ωB97M-V in C-PCM": 88.1}, "energy_without_thermal_terms_by_ωB97M-V_kJ_per_mol": 29.3, "centre": "Si2", "centre's_charge": 1.03, "centre's_neighbours": [{"atoms": "Si2–Si3", "group": "SiH₃, which leaves", "length_ang": 2.445, "bond_order": 0.73, "charge": 0.35}, {"atoms": "Si2–F1", "group": "F", "length_ang": 1.719, "bond_order": 0.46, "charge": -0.65, "hydrogen_bonds_accepted": 0, "angle_from_the_leaving_atom": 87}, {"atoms": "Si2–O4", "group": "O(O)", "length_ang": 1.79, "bond_order": 0.53, "charge": -0.53, "hydrogen_bonds_accepted": 1, "angle_from_the_leaving_atom": 72}, {"atoms": "Si2–H13", "group": "H", "length_ang": 1.484, "bond_order": 0.89, "charge": -0.2, "angle_from_the_leaving_atom": 121}, {"atoms": "Si2–H14", "group": "H", "length_ang": 1.487, "bond_order": 0.89, "charge": -0.2, "angle_from_the_leaving_atom": 123}], "other_changing_bonds": [{"atoms": "Si3–O4", "length_ang": 2.553, "bond_order": 0.17}, {"atoms": "O4–O5", "length_ang": 1.648, "bond_order": 0.71}, {"atoms": "F9–H22", "length_ang": 1.077, "bond_order": 0.47}, {"atoms": "O10–H22", "length_ang": 1.292, "bond_order": 0.35}]}, {"point": "the products' complex", "molecules": "Si₂H₅OF₂⁻ + C₂H₄O₂ + H₃O⁺ + 2 H₂O", "free_energy_at_25_C_kJ_per_mol": {"ωB97M-V": -519.3, "PBE0-D3(BJ)": -493.0, "r²SCAN-D4": -504.9, "LC-ωPBE-D3(BJ)": -510.1, "ωB97M-V in C-PCM": -507.8}, "energy_without_thermal_terms_by_ωB97M-V_kJ_per_mol": -592.0, "centre": "Si2", "centre's_charge": 1.42, "centre's_neighbours": [{"atoms": "Si2–Si3", "group": "SiH₃(O), which leaves", "length_ang": 3.059, "bond_order": 0, "charge": 1.01}, {"atoms": "Si2–F1", "group": "F", "length_ang": 1.815, "bond_order": 0.4, "charge": -0.64, "hydrogen_bonds_accepted": 1}, {"atoms": "Si2–O4", "group": "O(Si)", "length_ang": 1.695, "bond_order": 0.64, "charge": -1.0, "hydrogen_bonds_accepted": 1}, {"atoms": "Si2–F9", "group": "F", "length_ang": 1.721, "bond_order": 0.48, "charge": -0.67, "hydrogen_bonds_accepted": 0}, {"atoms": "Si2–H13", "group": "H", "length_ang": 1.481, "bond_order": 0.86, "charge": -0.22}, {"atoms": "Si2–H14", "group": "H", "length_ang": 1.48, "bond_order": 0.86, "charge": -0.23}]}], "barrier": {"at_25_C_kJ_per_mol": {"ωB97M-V": 78.8, "PBE0-D3(BJ)": 62.7, "r²SCAN-D4": 32.4, "LC-ωPBE-D3(BJ)": 93.1, "ωB97M-V in C-PCM": 88.1}, "range_over_the_methods_kJ_per_mol": 60.7, "that_range_as_percent_of_ωB97M-V's_barrier": 77, "by_ωB97M-V_it_runs": "from the separate reactants to saddle 2", "its_parts_by_ωB97M-V_kJ_per_mol": {"energy_in_a_vacuum": 56.4, "the_continuum": -27.1, "zero_point_energy": 0.0, "thermal_enthalpy": 0.3, "minus_T_times_entropy": 49.1}, "the_same_rise_by_the_structures'_B3LYP-D4_kJ_per_mol": 58.5}, "rates": [{"celsius": 25, "barrier_by_ωB97M-V_kJ_per_mol": 78.8, "log10_of_the_rate_per_second_with_1_mol_per_L_of_etchant_with_its_parts_together": {"ωB97M-V": -1.0, "PBE0-D3(BJ)": 1.8, "r²SCAN-D4": 7.1, "LC-ωPBE-D3(BJ)": -3.5, "ωB97M-V in C-PCM": -2.6}}, {"celsius": 80, "barrier_by_ωB97M-V_kJ_per_mol": 88.4, "log10_of_the_rate_per_second_with_1_mol_per_L_of_etchant_with_its_parts_together": {"ωB97M-V": -0.2, "PBE0-D3(BJ)": 2.2, "r²SCAN-D4": 6.7, "LC-ωPBE-D3(BJ)": -2.3, "ωB97M-V in C-PCM": -1.6}}], "other_minima": [{"point": "intermediate 2", "what": "an adduct", "molecules": "C₂H₄O₃ + Si₂H₅F₂⁻ + H₃O⁺ + 2 H₂O", "free_energy_at_25_C_kJ_per_mol": {"ωB97M-V": 16.3, "PBE0-D3(BJ)": 18.1, "r²SCAN-D4": 17.2, "LC-ωPBE-D3(BJ)": 14.4, "ωB97M-V in C-PCM": 27.1}, "energy_without_thermal_terms_by_ωB97M-V_kJ_per_mol": -37.8, "centre": "Si2", "centre's_charge": 0.93, "centre's_neighbours": [{"atoms": "Si2–Si3", "group": "SiH₃, which leaves", "length_ang": 2.351, "bond_order": 0.96, "charge": 0.32}, {"atoms": "Si2–F1", "group": "F", "length_ang": 1.723, "bond_order": 0.47, "charge": -0.67, "hydrogen_bonds_accepted": 0, "angle_from_the_leaving_atom": 94}, {"atoms": "Si2–F9", "group": "F", "length_ang": 2.012, "bond_order": 0.27, "charge": -0.6, "hydrogen_bonds_accepted": 2, "angle_from_the_leaving_atom": 89}, {"atoms": "Si2–H13", "group": "H", "length_ang": 1.481, "bond_order": 0.91, "charge": -0.18, "angle_from_the_leaving_atom": 120}, {"atoms": "Si2–H14", "group": "H", "length_ang": 1.481, "bond_order": 0.91, "charge": -0.18, "angle_from_the_leaving_atom": 120}], "imaginary_modes_counted_as_real_per_cm": ["10i"]}], "net_reaction": {"about": "That bond's reaction with the neutral reagent, between separate molecules in the continuum with no explicit water, each at 1 mol/L but for water, which is pure. The path's own products may differ from these, as by taking up water. Against eight measured equilibria, ωB97M-V's net reactions are 28 kJ/mol (109%) too favourable for the four in which HF replaces a borate's OH, and 6 (47%) off on average for the rest.", "smiles": "CC(=O)OO + F[SiH2][SiH3] >> CC(=O)O + F[SiH2]O[SiH3]", "free_energy_at_25_C_kJ_per_mol": {"ωB97M-V": -539.2, "PBE0-D3(BJ)": -510.3, "r²SCAN-D4": -518.0, "LC-ωPBE-D3(BJ)": -528.2, "CCSD(T)": -546.9, "ωB97M-V in C-PCM": -539.6}, "energy_without_thermal_terms_by_ωB97M-V_kJ_per_mol": -548.0}, "other_saddles_or_held_points": {"about": "These are the structures' own B3LYP-D4 energies, with no thermal terms, above the reactants' complex. None is on the paths above.", "list": [{"between": ["the reactants' complex", "intermediate 2"], "is_a_saddle": false, "energy_kJ_per_mol": 5.3, "changing_bonds_ang": ["Si–F 3.28"]}]}, "starts_in_the_search": 7125, "series": ["Si–SiH₃, with H or F on the centre, in which what changes is the number of F groups on the centre", "SiH₂F–SiH₃ with each etchant"], "structures_ang": {"the separate cluster": ["F 0.768 0.328 -2.106", "Si 0.997 -0.154 -0.556", "Si -1.007 0.138 0.632", "H 2.106 0.674 -0.023", "H 1.417 -1.574 -0.622", "H -2.090 -0.667 0.011", "H -0.794 -0.316 2.031", "H -1.397 1.571 0.634"], "the reactants' complex": ["F -3.559 1.178 0.751", "Si -2.160 1.350 -0.117", "Si -0.657 2.474 1.295", "O 0.697 -2.654 -0.828", "O -0.474 -2.642 -0.008", "C -0.315 -1.935 1.132", "C -1.535 -2.040 1.993", "O 0.696 -1.322 1.408", "F 0.056 1.570 -1.617", "O 2.349 1.701 -1.092", "O 2.973 -0.582 0.022", "O 0.010 -0.935 -2.678", "H -2.575 2.116 -1.312", "H -1.790 -0.038 -0.460", "H -0.264 3.774 0.693", "H -1.305 2.741 2.607", "H 0.564 1.666 1.528", "H 0.450 -1.985 -1.550", "H -2.406 -2.397 1.430", "H -1.738 -1.058 2.441", "H -1.314 -2.751 2.807", "H 2.151 -0.958 0.414", "H 1.117 1.656 -1.354", "H 2.528 2.405 -0.447", "H 3.247 -1.220 -0.654", "H 2.611 0.830 -0.648", "H 0.011 -0.014 -2.332", "H 0.630 -0.929 -3.424"], "saddle 1": ["F 0.871 -2.025 4.018", "Si 0.485 -1.246 2.556", "Si 2.679 -0.893 1.771", "O 0.032 -0.309 0.682", "O -1.384 -0.367 0.463", "C -1.715 -0.687 -0.799", "C -3.203 -0.710 -0.971", "O -0.902 -0.905 -1.679", "F 2.369 1.650 -1.642", "O 1.767 -0.635 -2.059", "O 0.447 2.018 0.172", "O -1.755 2.699 -1.124", "H -0.273 -0.117 3.142", "H -0.316 -2.344 1.972", "H 3.679 -1.183 2.834", "H 2.890 0.505 1.311", "H 2.971 -1.789 0.617", "H 1.185 2.015 -0.487", "H -3.484 0.168 -1.574", "H -3.728 -0.676 -0.009", "H -3.479 -1.614 -1.531", "H 2.134 0.656 -1.821", "H 0.819 -0.751 -1.793", "H 2.277 -1.239 -1.495", "H 0.273 0.888 0.459", "H -0.378 2.308 -0.327", "H -1.747 2.293 -2.006", "H -2.516 2.293 -0.678"], "intermediate 1": ["F 0.977 -2.279 3.769", "Si 0.475 -1.344 2.403", "Si 2.682 -0.774 1.771", "O 0.024 -0.296 0.795", "O -1.399 -0.337 0.563", "C -1.725 -0.688 -0.687", "C -3.212 -0.678 -0.878", "O -0.913 -0.956 -1.556", "F 2.273 1.610 -1.733", "O 1.726 -0.690 -2.010", "O 0.469 2.073 0.072", "O -1.714 2.694 -1.144", "H -0.359 -0.413 3.204", "H -0.228 -2.479 1.756", "H 3.644 -1.012 2.881", "H 2.830 0.645 1.347", "H 3.125 -1.614 0.619", "H 1.188 1.998 -0.621", "H -3.462 0.182 -1.519", "H -3.748 -0.591 0.074", "H -3.507 -1.596 -1.405", "H 2.057 0.581 -1.860", "H 0.786 -0.811 -1.710", "H 2.270 -1.247 -1.429", "H 0.325 1.102 0.437", "H -0.396 2.331 -0.415", "H -1.721 2.301 -2.032", "H -2.471 2.288 -0.690"], "saddle 2": ["F 1.633 -1.750 3.208", "Si 0.752 -1.216 1.832", "Si 2.860 -1.284 0.598", "O 0.409 -0.737 0.142", "O -1.177 -0.453 -0.205", "C -1.645 -1.239 -1.151", "C -0.820 -2.379 -1.659", "O -2.779 -0.981 -1.576", "F -1.370 2.764 -1.343", "O -3.432 1.600 -1.280", "O 0.836 1.727 -0.567", "O 1.602 2.762 1.637", "H -0.185 -2.368 1.831", "H 0.232 0.021 2.472", "H 3.892 -0.685 1.489", "H 2.997 -0.645 -0.734", "H 3.165 -2.733 0.441", "H 0.698 0.745 -0.330", "H 0.092 -1.987 -2.134", "H -1.404 -2.956 -2.385", "H -0.502 -3.017 -0.823", "H -2.303 2.228 -1.296", "H -3.880 1.750 -0.431", "H -3.256 0.617 -1.333", "H 1.122 2.193 0.308", "H -0.050 2.108 -0.859", "H 1.217 2.241 2.361", "H 1.298 3.672 1.789"], "the products' complex": ["F -1.877 1.088 -1.908", "Si -1.675 1.369 -0.126", "Si 0.298 3.051 -1.749", "O -0.223 2.186 -0.436", "O 0.580 -1.004 2.408", "C 0.100 -2.163 2.010", "C -0.614 -2.923 3.085", "O 0.211 -2.586 0.856", "F -1.515 1.607 1.571", "O -0.251 -0.769 -2.874", "O 1.738 0.633 0.623", "O 1.409 -1.322 -1.045", "H -2.926 2.161 -0.170", "H -1.595 -0.099 0.037", "H -0.777 3.938 -2.253", "H 1.440 3.875 -1.284", "H 0.766 2.165 -2.841", "H 1.095 1.334 0.353", "H -0.826 -3.947 2.756", "H -1.562 -2.404 3.304", "H -0.017 -2.926 4.008", "H 1.021 -0.464 1.687", "H 0.730 -1.071 -1.796", "H 0.202 -0.399 -3.648", "H -0.878 -0.065 -2.571", "H 2.561 1.077 0.878", "H 0.917 -1.858 -0.329", "H 1.669 -0.483 -0.547"], "intermediate 2": ["F -3.413 2.386 -1.089", "Si -2.047 1.401 -1.456", "Si -1.375 1.240 0.791", "O -0.062 -2.187 -1.224", "O -0.889 -2.300 -0.064", "C -0.181 -2.414 1.081", "C -1.096 -2.627 2.246", "O 1.032 -2.362 1.131", "F -0.478 0.249 -1.962", "O 1.898 0.966 -1.590", "O 2.893 -1.091 -0.477", "O 1.923 3.048 -0.056", "H -1.400 2.390 -2.349", "H -2.832 0.308 -2.075", "H -1.241 2.604 1.377", "H -2.421 0.535 1.584", "H -0.089 0.529 1.010", "H -0.260 -1.249 -1.518", "H -0.925 -3.645 2.631", "H -2.151 -2.509 1.970", "H -0.824 -1.911 3.035", "H 3.586 -0.889 0.171", "H 0.928 0.720 -1.766", "H 1.904 1.772 -0.964", "H 2.193 -1.569 0.027", "H 2.325 0.156 -1.103", "H 1.163 3.623 -0.244", "H 1.838 2.825 0.885"]}, "run_times": ["search by a learned potential (OrbMol-v2) plus a model of solvation (28 atoms): 796 s on 32 vCPUs (AMD EPYC).", "convergence of saddles, with the descents to their ends, by B3LYP-D4 in C-PCM water, in PySCF, 4 runs (28 atoms): 806 to 2,308 s each on 8 vCPUs (AMD EPYC, Intel Xeon).", "relaxation of the lowest candidates by B3LYP-D4 in C-PCM water, in PySCF, 5 runs (28 atoms): 254 to 798 s each on 8 vCPUs (AMD EPYC, Intel Xeon).", "vibrations by B3LYP-D4 in C-PCM water, in PySCF, 7 runs (20 to 28 atoms): 291 to 1,838 s each on 16 vCPUs (AMD EPYC, Intel Xeon).", "def2-TZVPD single points in PySCF, in four functionals in SMD water, and in ωB97M-V also in C-PCM and a vacuum, 14 runs (8 to 28 atoms): 44 to 2,892 s each on 4 vCPUs (AMD EPYC, Intel Xeon).", "search by a learned potential (OrbMol-v2) plus a model of solvation, 4 runs (8 to 9 atoms): 22 to 279 s each on 4 vCPUs (AMD EPYC).", "relaxation of the lowest candidates by B3LYP-D4 in C-PCM water, in PySCF, 5 runs (8 to 20 atoms): 18 to 468 s each on 4 vCPUs (AMD EPYC).", "vibrations by B3LYP-D4 in C-PCM water, in PySCF, 4 runs (8 to 9 atoms): 50 to 114 s each on 4 vCPUs (AMD EPYC).", "search by a learned potential (OrbMol-v2) plus a model of solvation (20 atoms): 1,059 s on 16 vCPUs (AMD EPYC)."]}